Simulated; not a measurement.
{"formula": "Ac6ZnSi2S14", "space_group": "P3", "property": "electric field gradients and quadrupole couplings", "method": {"name": "r²SCAN+rVV10", "program": "dft", "known_error": "In our tests on 74 crystals, 83 quadrupole couplings of various elements lay typically 10% from the measured ones, and within 25% four times in five, though small ones can be far off."}, "notes": ["The gradients are for atoms at rest. Vzz is the tensor's principal value of largest size. A coupling is the size of eQVzz/h, for the isotope's tabulated quadrupole moment Q (Stone, IAEA, INDC(NDS)-0833, 2021). A site's number counts its element's sites in the structure's order.", "We haven't compared a gradient at Ac1 and Ac2 with measurement, so the known error doesn't cover it.", "The values leave out spin–orbit coupling.", "The remaining notes are on the crystal's structure and ground state.", "The gap in r²SCAN+rVV10 is typically 20 to 30% too narrow, by our tests."], "caution": "Some of these results are doubtful; see the notes after them.", "values": {"sites": {"Zn": {"Vzz_1e21_V_per_m2": 14.5, "asymmetry": 0.0, "Vzz_axis": "along c", "isotope": "67Zn", "quadrupole_coupling_size_MHz": 42.7, "highest_NQR_line_MHz": 12.8}, "Ac1": {"Vzz_1e21_V_per_m2": 17.7, "asymmetry": 0.75}, "Ac2": {"Vzz_1e21_V_per_m2": -19.7, "asymmetry": 0.93}, "Si1": {"Vzz_1e21_V_per_m2": -1.17, "asymmetry": 0.0}, "Si2": {"Vzz_1e21_V_per_m2": -0.61, "asymmetry": 0.0}, "S1": {"Vzz_1e21_V_per_m2": 9.26, "asymmetry": 0.0, "isotope": "33S", "quadrupole_coupling_size_MHz": 15.5, "highest_NQR_line_MHz": 7.77}, "S2": {"Vzz_1e21_V_per_m2": 9.86, "asymmetry": 0.0, "isotope": "33S", "quadrupole_coupling_size_MHz": 16.5, "highest_NQR_line_MHz": 8.27}, "S3": {"Vzz_1e21_V_per_m2": 6.48, "asymmetry": 0.24, "isotope": "33S", "quadrupole_coupling_size_MHz": 10.9, "highest_NQR_line_MHz": 5.49}, "S4": {"Vzz_1e21_V_per_m2": 10.1, "asymmetry": 0.14, "isotope": "33S", "quadrupole_coupling_size_MHz": 16.9, "highest_NQR_line_MHz": 8.49}, "S5": {"Vzz_1e21_V_per_m2": 2.47, "asymmetry": 0.77, "isotope": "33S", "quadrupole_coupling_size_MHz": 4.14, "highest_NQR_line_MHz": 2.27}, "S6": {"Vzz_1e21_V_per_m2": 11.1, "asymmetry": 0.09, "isotope": "33S", "quadrupole_coupling_size_MHz": 18.6, "highest_NQR_line_MHz": 9.3}}}, "structure": {"cell": {"a": 10.683, "c": 5.884}, "sites": [["Zn", "1a", 0, 0, -0.2044], ["Ac", "3d", 0.1171, 0.3476, 0.2783], ["Ac", "3d", 0.3671, 0.246, 0.7703], ["Si", "1b", "1/3", "2/3", 0.6972], ["Si", "1c", "2/3", "1/3", 0.1858], ["S", "1b", "1/3", "2/3", 0.054], ["S", "1c", "2/3", "1/3", 0.5442], ["S", "3d", 0.0784, 0.2399, 0.7832], ["S", "3d", 0.122, 0.591, 0.5602], ["S", "3d", 0.2585, 0.1743, 0.2836], ["S", "3d", 0.524, 0.1224, 0.0529]], "relaxed_in": "r²SCAN+rVV10", "starting_structure": "a guess, made by putting other elements into another crystal's structure, and relaxing or resizing it with learned potentials"}, "ground_state": {"method": "r²SCAN+rVV10", "program": "dft", "energy_above_hull_meV_per_atom": 0, "magnetic_order": "none"}, "notes_on_the_results": {"notes": ["Where the asymmetry is near 1, Vzz's sign and axis say little.", "The remaining notes are on the crystal's structure and ground state.", "The crystal's relaxation moved far from the starting structure."]}, "run_times": {"this_property": ["r²SCAN+rVV10 single point with electric field gradients (23 atoms, 60 k-points): 48 s on 16 vCPUs (Intel Xeon)."]}}